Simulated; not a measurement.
{"formula": "NaLi3Nb4O12", "space_group": "Im-3", "property": "effective masses", "method": {"name": "r²SCAN without spin–orbit coupling or phonons, as the bare bands' conductivity masses, averaged over each edge's carriers at 300 K", "program": "The DFT code and BoltzTraP2 26.3.1", "known_error": "We have no test on bands as narrow as its holes', whose masses depend strongly on the functional, and whose real carriers often hop as small polarons, while in our tests the electrons' masses of 12 semiconductors were 8% off HSE06's."}, "notes": ["The distance to the next band is the least at one k-point, among the states within 0.1 eV of the edge.", "Coordinates of k are in the reciprocal axes of the conventional cell.", "The remaining notes are on the crystal's structure and ground state.", "The gap in r²SCAN is typically 20 to 30% too narrow, by our tests."], "values": {"electron_mass_mₑ": 0.57, "electron_density_of_states_mass_mₑ": 1.1, "effective_density_of_conduction_states_at_300_K_per_cm3": 2.8e+19, "conduction_bottom_at": "H", "distance_to_the_next_conduction_band_eV": 0.0, "hole_mass_mₑ": 5.8, "hole_density_of_states_mass_mₑ": 23, "effective_density_of_valence_states_at_300_K_per_cm3": 2.8e+21, "valence_top_at": "near k = (0.4, 0.04, 0.37)", "distance_to_the_next_valence_band_eV": 0.0}, "structure": {"cell": {"a": 7.559}, "sites": [["Na", "2a", 0, 0, 0], ["Li", "6b", 0, 0.5, 0.5], ["Nb", "8c", 0.25, 0.25, 0.25], ["O", "24g", 0, 0.1882, 0.3]], "relaxed_in": "r²SCAN", "starting_structure": "a calculated one from the Alexandria database"}, "ground_state": {"method": "r²SCAN", "program": "dft", "energy_above_hull_meV_per_atom": 26, "magnetic_order": "none"}, "run_times": {"this_property": ["r²SCAN single point with band energies, 2 runs (20 atoms, 4×4×4 k-mesh): 9 s (bands at 1 k-point) and 14 s (bands at 23 k-points) on 4 vCPUs (Intel Xeon).", "r²SCAN single point with band energies, 5 runs (20 atoms, 4×4×4 k-mesh): from 12 s (bands at 221 k-points) to 31 s (bands at 320 k-points) on 16 vCPUs (Intel Xeon), summing to 95 s.", "BoltzTraP2, band interpolation and Boltzmann transport (20 atoms, 14 bands, 590 irreducible k-points): 19 s on 4 vCPUs (Intel Xeon).", "Together these used 28 vCPU-minutes."]}}